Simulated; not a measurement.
{"formula": "PbPaF7", "space_group": "P2_1/m", "property": "spin–orbit splittings at the band edges", "method": {"name": "r²SCAN with spin–orbit coupling", "program": "dft", "known_error": "In our tests on 11 semiconductors with no atom heavier than tellurium, r²SCAN's split-off energies were typically 5% under the measured ones (in Carrier and Wei, arXiv:cond-mat/0403409), while its gaps are usually too narrow, and its spin splittings have had only one test against measurement (Sakano et al., arXiv:1205.3005)."}, "notes": ["The bands, and so the gap, were made self-consistent with spin–orbit coupling, with no atom moved.", "The crystal has an inversion, which with time reversal keeps every level twofold, so no band's spins are split.", "Coordinates of k are in the reciprocal axes of the conventional cell.", "The remaining notes are on the crystal's structure and ground state.", "Few compounds of Pa have been made, so a missing competing phase is likelier than usual.", "Where empty 5f levels set the gap, that in r²SCAN can be far narrower than a hybrid functional's, and we haven't tested it against measurement.", "With spin–orbit coupling a gap in r²SCAN is usually too narrow, so it needn't be nearer the real one than the gap without."], "structure": {"cell": {"a": 5.064, "b": 7.592, "c": 7.054, "beta": 93.43}, "sites": [["Pb", "2e", 0.0151, 0.25, 0.3029], ["Pa", "2e", 0.4677, 0.25, 0.7889], ["F", "2e", 0.1323, 0.25, 0.9612], ["F", "2e", 0.6216, 0.25, 0.5109], ["F", "2e", 0.6397, 0.25, 0.0864], ["F", "4f", 0.1952, 0.066, 0.6436], ["F", "4f", 0.3007, 0.5168, 0.1948]], "relaxed_in": "r²SCAN", "starting_structure": "a guess, made by putting other elements into another crystal's structure, and relaxing or resizing it with learned potentials"}, "values": {"r²SCAN_gap_without_the_coupling_eV": 3.93, "r²SCAN_gap_with_the_coupling_eV": 3.69, "valence_top_at": "zone-boundary point k = (0.5, 0, −0.5)", "conduction_bottom_at": "zone-boundary point k = (0.5, 0, −0.5)", "valence_spin_splitting_meV": 0, "valence_spin_splitting_coefficient_α_eV_Å": 0, "conduction_spin_splitting_meV": 0, "conduction_spin_splitting_coefficient_α_eV_Å": 0}, "ground_state": {"method": "r²SCAN", "program": "dft", "energy_above_hull_meV_per_atom": 0, "magnetic_order": "none"}, "notes_on_the_results": {"notes": ["Without the coupling, neither edge is a threefold level that lies clear of the other bands, so no split-off energy is given."]}, "run_times": {"this_property": ["r²SCAN+SOC single point with band energies (18 atoms, 45 k-points, with a search for the band edges over many further k-points): 17 s on 16 vCPUs (AMD EPYC)."]}}